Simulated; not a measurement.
{"formula": "Tl3BiSn2Te6", "space_group": "C2/m", "property": "plasma frequency and Fermi velocity", "method": {"name": "r²SCAN+rVV10", "program": "The DFT code and BoltzTraP2 26.3.1", "known_error": "In our tests on 28 metals, its plasma frequencies missed the measured ones by 13% in the median and were mostly too high, most of all in the magnets Fe and FeSn, at 1.7 and 2.6 times the measured."}, "notes": ["BoltzTraP2 interpolated the bands from 1102 irreducible k-points. The sums over the Fermi surface are at 300 K, without spin–orbit coupling. The plasma frequency is Drude's, unscreened. All electrons are taken to have one mean free path λ, which isn't calculated. Correlations that make electrons heavier are left out."], "structure": {"cell": {"a": 20.132, "b": 4.41, "c": 9.36, "beta": 107.56}, "sites": [["Tl", "2a", 0, 0, 0], ["Tl", "4i", 0.3357, 0, 0.6663], ["Bi", "2c", 0, 0, 0.5], ["Sn", "4i", 0.3305, 0, 0.1623], ["Te", "4i", 0.1644, 0, 0.6029], ["Te", "4i", 0.1711, 0, 0.0708], ["Te", "4i", 0.4912, 0, 0.2573]], "relaxed_in": "r²SCAN+rVV10", "starting_structure": "a calculated one from the Alexandria database"}, "values": {"plasma_frequency_eV": 2.46, "rms_fermi_velocity_1e5_m_per_s": 3.82, "resistivity_times_mean_free_path_1e-16_ohm_m2": 33.1, "lowest_plasma_frequency_eV": 2.35, "highest_plasma_frequency_eV": 2.66, "resistivity_times_mean_free_path_along_best_axis_1e-16_ohm_m2": 29.9, "resistivity_times_mean_free_path_along_worst_axis_1e-16_ohm_m2": 35.1}, "ground_state": {"method": "r²SCAN+rVV10", "program": "dft", "energy_above_hull_meV_per_atom": 22, "magnetic_order": "none"}, "notes_on_the_results": {"notes": ["The plasma frequency is 2.66 eV at 13° from [10−1] and 2.35 across that direction, with a root mean square of 2.46. On their own k-mesh, these sums have 0.52 states per eV and atom at the Fermi level.", "The resistivity times λ is 29.9 × 10⁻¹⁶ Ω m² at 7° from [10−1], 34.8 at 28° from the normal to the ab plane and 35.1 along b, with a harmonic mean of 33.1."]}, "run_times": {"this_property": ["r²SCAN+rVV10 single point with band energies, 7 runs (12 atoms, 135 k-points): from 21 s (bands at 60 k-points) to 2.5 min (bands at 1,102 k-points) on 16 vCPUs (Intel Xeon), summing to 7.5 min.", "BoltzTraP2, band interpolation and Boltzmann transport, 4 runs (12 atoms): from 2 s (5 bands, 60 irreducible k-points) to 5 s (5 bands, 1,102 irreducible k-points) on 4 vCPUs (Intel Xeon), summing to 12 s.", "Together these used 2.0 vCPU-hours."]}}